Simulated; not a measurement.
{"formula": "Sc4IrCu2Al", "space_group": "R-3m", "property": "orbital make-up of the electronic states", "method": {"name": "r²SCAN, with Löwdin's projections of the states", "program": "our DFT code", "known_error": "In our tests on 61 crystals, our DFT code and VASP agreed within 0.05 eV on a centre and 1 point on a share nine times in ten, but another choice of orbitals often changes a share by 10 to 60% of itself, and typically moves a centre by 0.1 eV, or by 0.3 for an early metal's d and 0.7 for a metal's p."}, "notes": ["Our DFT code projects the states on free atoms' orbitals, made orthogonal by Löwdin's method, and our own script averages over energy, so counts and shares are approximate.", "A shell's centre is the mean energy of the middle 80% of its filled states, over all its element's atoms, and its marks are the means around their 10% and 90% points. Its count includes its share of the bonds, so a formally empty shell has one too.", "Energies are from the Fermi level, and states are counted down to −12 eV, or −17 for Sc 3d and Al 3p. A shell may have gaps between its marks, so its centre is a mean and needn't be a level. Weight in a distant band can pull a mark far out, and the centre too.", "Densities of states are of both spins, and are converged to about 5%, except beside narrow peaks and in dips. Those at the Fermi level are averaged over about 0.1 eV, so beside a steep edge they take in its tail.", "The rest of the states lies in shells that aren't named, such as most elements' outer s, or in no orbital, as between the atoms. Most metals' empty p shells aren't projected on, so their neighbours' counts and shares take in part of that weight.", "The d shell of Sc is wide enough to take in part of the neighbours' states, so its weight in the filled states and at the Fermi level can be too high.", "These states are calculated without spin–orbit coupling, which would split Ir 5d."], "structure": {"cell": {"a": 4.619, "c": 22.794}, "sites": [["Sc", "6c", 0, 0, 0.1185], ["Sc", "6c", 0, 0, 0.3702], ["Ir", "3a", 0, 0, 0], ["Cu", "6c", 0, 0, 0.241], ["Al", "3b", 0, 0, 0.5]], "relaxed_in": "r²SCAN", "starting_structure": "a calculated one from the Alexandria database"}, "values": {"filled_shells": {"Sc 3d": {"electrons_per_atom": 1.9, "centre_eV": -2.16, "lower_mark_eV": -4.3, "upper_mark_eV": -0.3}, "Ir 5d": {"electrons_per_atom": 8.1, "centre_eV": -3.03, "lower_mark_eV": -4.0, "upper_mark_eV": -2.1}, "Cu 3d": {"electrons_per_atom": 9.7, "centre_eV": -3.24, "lower_mark_eV": -3.7, "upper_mark_eV": -2.5}, "Al 3p": {"electrons_per_atom": 2.8, "centre_eV": -2.26, "lower_mark_eV": -4.8, "upper_mark_eV": -0.6}}, "states_at_the_fermi_level_per_eV_per_atom": 0.56, "mean_states_per_eV_per_atom_in_ranges_from_the_fermi_level": {"−1.5 to 0 eV": 0.56, "−0.3 to 0 eV": 0.5, "0 to 0.3 eV": 0.66, "0 to 1.5 eV": 0.68}, "shares_at_the_fermi_level_percent": {"Sc 3d": 62, "Al 3p": 6, "Cu 3d": 5, "Ir 5d": 3, "the rest": 25}, "states_at_the_fermi_level_per_eV_per_atom_of_its_element": {"Sc 3d": 0.69, "Ir 5d": 0.12, "Cu 3d": 0.11, "Al 3p": 0.26}}, "ground_state": {"method": "r²SCAN", "program": "our DFT code", "energy_above_hull_meV_per_atom": 14, "magnetic_order": "none"}, "notes_on_the_results": {"notes": ["Within 1.5 eV of the Fermi level the density of states, per eV and atom and averaged over about 0.1 eV, is highest (1.51) at the upper end of that range. Within 1.5 eV of the Fermi level it is lowest (0.33) at +0.85 eV."]}, "run_times": {"this_property": ["Our DFT code, r²SCAN single point with density of states (8 atoms, 9×9×9 k-mesh, 17×17×17 k-mesh for the density of states): 24 s on 16 vCPUs (AMD EPYC)."]}}